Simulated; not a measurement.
{"formula": "BaH2", "space_group": "Pnma", "property": "relaxed structure and ground state", "method": {"name": "MS2", "program": "VASP 6.6.1", "in_general": "The crystal is relaxed with density functional theory in VASP, a plane-wave PAW code, using MS2, a meta-GGA functional, with spin. DFT starts from a learned potential's guess (PET-MAD or PET-OMat) where that lies near the starting structure, and from the starting structure too where the guess goes far. A few collinear magnetic orders are tried wherever a moment survives, and the relaxation keeps the starting symmetry unless such an order lowers it. All this is at 0 K, for perfectly ordered crystals, without zero-point energy, spin–orbit coupling, a Hubbard U or long-range dispersion forces. VASP gives the energies, forces and stresses, and our own optimiser moves the atoms and the cell, with the stress corrected for the finite cutoff. In our tests, runs on one structure settled in states up to 0.17 eV per atom apart, and volumes were up to 8% too small."}, "values": {"volume_Å3_per_atom": 18.36, "density_g_per_cm3": 4.2, "formation_energy_eV_per_atom": -0.648, "band_gap_eV": 3.3, "least_direct_gap_eV": 3.86, "magnetic_order": "none"}, "structure": {"cell": {"a": 6.793, "b": 4.146, "c": 7.822}, "sites": [["Ba", "4c", 0.2389, 0.25, 0.1124], ["H", "4c", 0.3543, 0.25, 0.4283], ["H", "4c", 0.4723, 0.25, 0.8187]], "relaxed_in": "MS2", "starting_structure": "a measured one from the Crystallography Open Database", "before_relaxation": {"space_group": "Pnma", "cell": {"a": 6.792, "b": 4.168, "c": 7.858}, "sites": [["Ba", "4c", 0.2397, 0.25, 0.1114], ["H", "4c", 0.354, 0.25, 0.4135], ["H", "4c", 0.457, 0.25, 0.826]]}}, "measured": ["Measured at an unlisted temperature: a = 6.792 Å, b = 4.168 Å and c = 7.858 Å (Zeitschrift für Kristallographie 209, 458, 1994; COD 8103886). The relaxed volume is 1.0% smaller. In the measured cell, the relaxed fractional coordinates put every atom but H within 0.01 Å of its measured place, and every H within 0.12 Å. A measured place of H is often rough, above all where it was found with X-rays, which hardly see H and put it too near the atom that it is bonded to."], "notes_on_the_results": {"notes": ["Relaxed BaH₂: space group Pnma, 12 atoms in the primitive cell, 18.36 Å³ per atom, 4.20 g/cm³", "Neighbours: Ba has 9 H at 2.59 to 2.99 Å. H1 has 4 Ba (1 at 2.59, 2 at 2.60 and 1 at 2.63 Å). H2 has 5 Ba (1 at 2.79, 2 at 2.90 and 2 at 2.99 Å).", "Formation energy: −0.648 eV per atom, from bcc Ba (space group Im-3m) and H₂ molecules.", "Magnetism: no moments survive from a start with parallel spins.", "Band gap (MS2): 3.30 eV, indirect, from a point near k = (0.27, 0, 0) to a point near k = (0.4, 0.33, 0). The least direct gap is 3.86 eV, at a point near k = (0.4, 0.33, 0). Here k is in the reciprocal axes of the conventional cell."]}, "run_times": {"this_calculation": ["VASP, MS2 single point, 2 runs (12 atoms): 1.7 min (24 k-points, spin-polarised, light settings) and 2.0 min (90 k-points) on 4 vCPUs.", "The learned potential PET-OMat, finite-difference Hessian to precondition DFT's relaxation (12 atoms): 11 s on 4 vCPUs (AMD EPYC).", "VASP, MS2 relaxation (12 atoms, 24 k-points, 3 steps): 2.1 min on 4 vCPUs (Intel Xeon).", "VASP, MS2 single point with band energies (12 atoms, 54 k-points, bands at 135 k-points): 8.8 min on 4 vCPUs (AMD EPYC).", "Together these used 59 vCPU-minutes."]}}